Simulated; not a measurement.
{"formula": "Lu2MoO6", "space_group": "C2/c", "property": "relaxed structure and formation energy", "method": {"name": "r²SCAN", "program": "dft", "known_error": "On oxides and halides in our tests, it missed measured formation enthalpies by 0.07 eV per atom and volumes by 1% on average. Its competing phases and elements may have used any of our builds. Put on one zero, their energies agreed within 0.13 meV per atom in nine of ten, but about one magnetic run in fifty ended in another state."}, "notes": ["A learned potential took the relaxation's first steps, and DFT finished it. No distortion of lower symmetry was looked for, except any that an order of spins or orbitals brings, so the crystal may be unstable against one.", "The hull is built from a list of measured and predicted phases of these elements, in the same method. Most of those were relaxed by a learned potential and then loosely by DFT, which in a few left the potential's cell as it was.", "In our tests the cohesive energies of 22 transition metals missed by 0.4 eV per atom on average, and a compound carries its elements' errors in proportion.", "A label such as Lu1 counts that element's sites, in the structure's order.", "The formation energy is relative to hcp Lu (ferromagnetic in r²SCAN, unlike the real metal; the moments lower that metal by about 25 meV per Lu atom), bcc Mo and O₂ molecules.", "The relaxed crystal is itself among the listed phases, one from the Materials Project.", "The gap in r²SCAN is typically 20 to 30% too narrow, by our tests."], "structure": {"cell": {"a": 16.21, "b": 10.865, "c": 5.258, "beta": 108.73}, "sites": [["Lu", "4e", 0, 0.1055, 0.25], ["Lu", "4e", 0, 0.638, 0.25], ["Lu", "8f", 0.1663, 0.1164, 0.8761], ["Mo", "8f", 0.1553, 0.3616, 0.4375], ["O", "8f", 0.0706, 0.2338, 0.58], ["O", "8f", 0.0795, 0.4705, 0.487], ["O", "8f", 0.0913, 0.0207, 0.0793], ["O", "8f", 0.1065, 0.2809, 0.1261], ["O", "8f", 0.2281, 0.2961, 0.7456], ["O", "8f", 0.2384, 0.4493, 0.3623]], "relaxed_in": "r²SCAN", "before_relaxation": {"source": "a calculated one from the Materials Project", "space_group": "C2/c", "cell": {"a": 16.081, "b": 10.77, "c": 5.219, "beta": 108.55}, "sites": [["Lu", "4e", 0, 0.1053, 0.25], ["Lu", "4e", 0, 0.6385, 0.25], ["Lu", "8f", 0.1656, 0.1161, 0.876], ["Mo", "8f", 0.1555, 0.361, 0.4362], ["O", "8f", 0.0706, 0.2331, 0.5801], ["O", "8f", 0.0792, 0.4705, 0.4873], ["O", "8f", 0.091, 0.0204, 0.0793], ["O", "8f", 0.1056, 0.2801, 0.1223], ["O", "8f", 0.229, 0.2948, 0.7458], ["O", "8f", 0.2388, 0.4504, 0.3602]]}}, "values": {"formation_energy_eV_per_atom": -3.163, "energy_above_hull_meV_per_atom": 0, "cohesive_energy_eV_per_atom": 6.65, "band_gap_eV": 2.05, "gap_is_direct": true, "least_direct_gap_eV": 2.05, "density_g_per_cm3": 8.21, "volume_Å3_per_atom": 12.18, "magnetic_order": "none", "dimensions_of_bonding": 3, "is_polar": false, "nearest_neighbours_Å": {"Mo–O": 1.78, "Lu–O": 2.13}, "neighbours": {"Lu1": "8 O (6 at 2.17 to 2.33 and 2 at 2.79 Å) [distorted LuO₈ cube]", "Lu2 and Lu3": "8 O at 2.13 to 2.58 Å", "Mo": "5 O (4 at 1.78 to 1.82 and 1 at 2.24 Å) [distorted MoO₅ trigonal bipyramid; 3 more O at 2.93 to 3.02 Å]", "O1": "3 Lu (1 at 2.17, 1 at 2.21 and 1 at 2.23 Å) and 1 Mo at 2.24 Å", "O2, O5 and O6": "1 Mo at 1.78 to 1.82 Å and 2 Lu at 2.34 to 2.49 Å", "O3": "4 Lu at 2.13 to 2.33 Å", "O4": "1 Mo at 1.80 Å and 3 Lu (1 at 2.34, 1 at 2.58 and 1 at 2.79 Å)"}, "shortest_distances_of_other_pairs_Å": {"Lu–Mo": 3.42, "Lu–Lu": 3.49, "Mo–Mo": 3.8}, "lowest_mixture_of_other_formulas": [{"formula": "Lu2Mo3O12", "space_group": "Pbcn", "share_of_atoms": 0.63, "formation_energy_eV_per_atom": -2.704, "structure_is_from": "the Materials Project"}, {"formula": "Lu2O3", "space_group": "Ia-3", "share_of_atoms": 0.37, "formation_energy_eV_per_atom": -3.86, "structure_is_from": "the Materials Project"}], "energy_above_that_mixture_meV_per_atom": -31}, "notes_on_the_results": {"notes": ["Through its 8 O, Lu1 shares edges with 10 Lu and 2 Mo. Through its 8 O, Lu2 shares edges with 6 Lu and 2 Mo, and corners with 4 Mo. Through its 8 O, Lu3 shares edges with 7 Lu and 1 Mo, and corners with 4 Mo. Through its 5 O, Mo shares edges with 3 Lu, and corners with 6 Lu.", "Learned potentials relaxed some other structures of this formula and put them higher, and DFT didn't calculate them, so one may still be lower. The nearest is in space group I4_1/acd, and is estimated to lie about 30 meV per atom higher.", "No moments survive from a start with parallel spins.", "The band gap is direct, at the zone-boundary point k = (1, 0, 0). The valence bands are as high at Γ, to within 0.01 eV. Here k is in the reciprocal axes of the conventional cell."]}, "run_times": {"relaxation_and_ground_state": ["The learned potential PET-MAD, first guess at the structure, which DFT may not use (36 atoms): 9 s on 4 vCPUs (AMD EPYC).", "r²SCAN single point, 2 runs (36 atoms): 36 s (30 k-points, spin-polarised) and 92 s (105 k-points) on 4 vCPUs.", "r²SCAN relaxation (36 atoms, 30 k-points, 6 steps): 73 s on 4 vCPUs (Intel Xeon Platinum 8259CL).", "r²SCAN single point with band energies (36 atoms, 30 k-points, bands at 76 k-points): 30 s on 16 vCPUs (AMD EPYC).", "r²SCAN single point with band energies (36 atoms, 30 k-points, bands at 21 k-points): 51 s on 4 vCPUs (Intel Xeon 6975P-C).", "Together these used 25 vCPU-minutes."]}}